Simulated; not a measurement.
{"molecule": "CrO2F2", "what": "How difluorodioxochromium ionises, takes up an electron and breaks into ions, in the gas", "formula": "CrF2O2", "about": "Each species is calculated as one molecule in vacuum, in its lowest form found. Molecules are chosen to fill series, and some have never been made.", "series": ["The ions of MO2F2, in the gas", "The ions of CrO2X2, in the gas", "The ions of CrOₙF2, in the gas", "The ions of CrO2Fₙ, in the gas", "Ions by the loss of O from MO2F2, in the gas", "Ions by the loss of O from CrO2X2, in the gas", "Ions by the loss of O from CrO2Fₙ, in the gas", "Ions by the loss of F from MO2F2, in the gas", "Ions by the loss of X from CrO2X2, in the gas", "Ions by the loss of F from CrOₙF2, in the gas"], "method": {"program": "PySCF 2.15.1, with density fitting. Our own code converges most of its orbitals, by direct minimisation, moves the atoms, and does some of its sums in a faster order.", "structures": "Relaxed in ωB97X-D3(BJ) and def2-TZVP (def2-SVP on C and H past 12 atoms), with core potentials beyond Kr, and with diffuse s and p functions for an anion. Differences of its forces gave the harmonic vibrations. Hirshfeld's charges and spins rest on spherical, spin-restricted Hartree–Fock atoms in their ground configurations, with fractional fillings.", "search": "A neutral's shapes, conformers and spins were searched with the learned potential OrbMol-v2, and then with DFT. Each ion was relaxed in its likely spins, first in def2-SVP, from the neutral's structure, from forms that the potential proposed and, with up to 8 atoms, from stretched and bent ones. It's the lowest form that any start reached, even if its bonds changed. Other isomers weren't searched for, and may lie lower.", "energies": "Differences of single points on those structures, with all electrons and scalar relativity (X2C), in x2c-TZVPPall with diffuse s, p and d functions (on H, x2c-TZVPall with a diffuse s). Each electronic state is the lowest found in ωB97X-D3(BJ), and the other methods start from it. Open shells are unrestricted, and so is a singlet where that was found to lower it. The main method is ωB97M-V, whose VV10 term is added after convergence, and B2GP-PLYP is a double hybrid. Each species has the spin that is lowest in ωB97M-V, unless all three other functionals put another lower. PBE0, and r²SCAN more so, tend to spread a hole or an extra electron too widely, which makes such ions too stable. An anion counts only if it holds its electron, in ωB97M-V and at its own structure, since the energy of one that doesn't depends on the basis.", "CCSD(T)": "On BHandHLYP's determinant of the same state, in x2c-QZVPPall with diffuse s to f functions (on H, x2c-TZVPPall with diffuse s and p). The empty orbitals are cut to the natural ones with fillings over about 10⁻⁴, and MP2 adds the rest. The valence is correlated, with the outer core of groups 1 to 12 and the filled d shell of groups 13 and 14. It isn't extrapolated to a complete basis.", "shared_terms": "Every method's value includes the same spin–orbit shift, from two-component X2C with Boettger's screening, in a split-valence basis, with 30% exact and 70% non-collinear Slater exchange, whose spin part is scaled where a transition metal's spin would otherwise change. In tests that scaling itself lowered a state by up to 0.14 eV (2% of an ionisation energy), and which states had it isn't recorded. The shift can also miss much of a degenerate level's lowering, which matters most in small radicals of heavy metals. Adiabatic values and thresholds are for 0 K, with the same unscaled zero-point energies. Vertical ones have none. An affinity is positive where the anion lies below the neutral.", "neutrals_whose_search_was_refined_in_PBE0-D3(BJ)_in_dft": ["CrO2F2", "CrO2F"]}, "checks_against_measurements": ["On 24 measured vertical ionisation energies of transition metals' compounds (d⁰ and d¹⁰ halides and oxides, metallocenes and two carbonyls), ωB97M-V is off by a mean of 0.22 eV (2.3%), which passes the limit of 5% that was set beforehand, as do its trends. It had no case like this one, so this counts as unchecked.", "On 23 measured adiabatic ionisation energies of transition metals' compounds (small oxides, carbonyls, Cp compounds and three monofluorides), ωB97M-V is off by a mean of 0.22 eV (2.9%), which passes the limit of 5% that was set beforehand, as do its trends. It had no case like this one, so this counts as unchecked.", "On 36 measured adiabatic electron affinities of transition metals' compounds (mostly oxides and carbonyls, with only two halides), ωB97M-V is off by a mean of 0.20 eV (9.8%), which passes the limit of 12% that was set beforehand, as do its trends. It had no case like this one, so this counts as unchecked.", "On 14 measured vertical detachment energies (two thirds of them of metal halides' closed-shell anions), ωB97M-V is off by a mean of 0.13 eV (2.7%), but that is too few to judge. It gave no value for 1 more. Its mean signed error is -2.0%, and its largest is 0.22 eV. Its differences between related molecules are 17% off, and 5 of the 5 that are clearly not zero have the right sign. The other methods' mean errors are PBE0-D3(BJ) 11.1% on 14, r²SCAN-D4 15.0% on 14, B2GP-PLYP-D3(BJ) 5.4% on 14, CCSD(T) 1.2% on 14.", "On 16 measured thresholds of dissociative ionisation (of halomethanes, three hydrides and three carbonyls), ωB97M-V is off by a mean of 0.25 eV (2.1%), which passes the limit of 3% that was set beforehand, as do its trends. It had no case like this one, so this counts as unchecked.", "Vertical affinities and the other thresholds have no check of their own."], "check_of_the_search": "120 of these molecules, of up to 25 atoms, were drawn at random and calculated again from other starts, with twice the search. Of 63 main-group ones, 59 kept their ionisation energies and adiabatic affinity within 0.05 eV (about 0.5% of an ionisation energy), and in 1 a value changed by over 0.2 eV or only one search found the ion. Of 57 with a transition metal, 54 kept their ionisation energies and adiabatic affinity within 0.05 eV (about 0.5% of an ionisation energy), and in none a value changed by over 0.2 eV or only one search found the ion.", "check_in_a_second_code": "Psi4 1.11 repeated ωB97M-V's single points for 56 small molecules drawn at random, from its own first guess and with no search for the electronic state. Of 99 adiabatic ionisation energies and affinities, 88 agree within 0.02 eV (about 0.2% of an ionisation energy, or 1% of an affinity), and 9 differ by over 0.1 eV. In 8 of those Psi4's total energies are the higher, as they would be if it stopped in a higher state. The median difference is 0.3 meV. ", "doubts": ["Some of these results are doubtful; see the notes after them."], "ionisation": {"vertical_ionisation_energy": {"eV": {"ωB97M-V": 12.87, "PBE0-D3(BJ)": 12.73, "r²SCAN-D4": 12.61, "B2GP-PLYP-D3(BJ)": 14.86, "CCSD(T)": 13.26}, "agreement": "They agree on its sign, and span 2.25 eV (17% of ωB97M-V's).", "of_which_eV": {"spin–orbit": 0.0}}, "adiabatic_ionisation_energy": {"eV": {"ωB97M-V": 12.44, "PBE0-D3(BJ)": 12.29, "r²SCAN-D4": 12.18, "B2GP-PLYP-D3(BJ)": 14.87, "CCSD(T)": 12.81}, "agreement": "They agree on its sign, and span 2.69 eV (22% of ωB97M-V's).", "of_which_eV": {"zero-point": -0.06, "spin–orbit": 0.0}}, "the_ion's_relaxation_from_the_neutral's_structure_in_ωB97M-V_eV": -0.37, "the_orbital_that_is_emptied_in_ωB97M-V": {"percent_on": {"O 2p": 97}, "rms_radius_Å": 1.5, "without_that_electron_it_is_a": "doublet"}}, "attachment": {"vertical_electron_affinity": {"eV": {"ωB97M-V": 3.19, "PBE0-D3(BJ)": 3.02, "r²SCAN-D4": 2.39, "B2GP-PLYP-D3(BJ)": 1.57, "CCSD(T)": 2.54}, "agreement": "They agree on its sign, and span 1.62 eV (51% of ωB97M-V's).", "of_which_eV": {"spin–orbit": 0.0}}, "adiabatic_electron_affinity": {"eV": {"ωB97M-V": 3.85, "PBE0-D3(BJ)": 3.66, "r²SCAN-D4": 3.15, "B2GP-PLYP-D3(BJ)": 1.84, "CCSD(T)": 3.31}, "agreement": "They agree on its sign, and span 2.01 eV (52% of ωB97M-V's).", "of_which_eV": {"zero-point": 0.05, "spin–orbit": 0.0}}, "anion's_vertical_detachment_energy": {"eV": {"ωB97M-V": 4.44, "PBE0-D3(BJ)": 4.24, "r²SCAN-D4": 3.56, "B2GP-PLYP-D3(BJ)": 1.88, "CCSD(T)": 3.64}, "agreement": "They agree on its sign, and span 2.56 eV (58% of ωB97M-V's).", "of_which_eV": {"spin–orbit": 0.0}}, "the_ion's_relaxation_from_the_neutral's_structure_in_ωB97M-V_eV": -0.61, "the_extra_electron's_orbital_in_the_relaxed_anion_in_ωB97M-V": {"percent_on": {"Cr 3d": 60, "O 2p": 18, "F 2p": 14, "beyond the free atoms' filled and partly filled shells": 7}, "rms_radius_Å": 1.2, "without_that_electron_it_is_a": "singlet"}}, "breaking": {"a_threshold_is": "The least energy that an electron has to bring, for two parts at rest in their lowest forms. An ion can appear later than that, since no barrier or rate of breaking is calculated, and attachment happens only at the molecule's resonances, which aren't calculated either. A negative threshold means that the step gives out energy. To break a bond into neutrals or an ion pair, an electron usually has to excite the molecule first, which can take several eV more than the energy given. Only the breaks that are listed were calculated, and another, such as one within a ligand or the loss of H2 or HX, may need less.", "breaks": [{"parts": [{"species": "CrOF2", "name": "difluorooxochromium", "spins": {"CrOF2": "triplet", "CrOF2⁺": "doublet", "CrOF2⁻": "quartet"}, "in_ωB97M-V_eV": {"adiabatic ionisation energy": 11.35, "adiabatic electron affinity": 2.46}}, {"species": "O", "name": "oxygen atom", "spins": {"O": "triplet", "O⁺": "quartet", "O⁻": "doublet"}, "in_ωB97M-V_eV": {"adiabatic ionisation energy": 13.79, "adiabatic electron affinity": 1.47}}], "thresholds": [{"bond dissociation energy at 0 K": "CrO2F2 → CrOF2 + O", "eV": {"ωB97M-V": 3.43, "PBE0-D3(BJ)": 3.59, "r²SCAN-D4": 4.78, "B2GP-PLYP-D3(BJ)": 6.05, "CCSD(T)": 4.47}, "agreement": "They agree on its sign, and span 2.62 eV (76% of ωB97M-V's).", "of_which_eV": {"zero-point": -0.14, "spin–orbit": 0.0}}, {"dissociative ionisation": "e⁻ + CrO2F2 → CrOF2⁺ + O + 2 e⁻", "eV": {"ωB97M-V": 14.79, "PBE0-D3(BJ)": 14.88, "r²SCAN-D4": 15.52, "B2GP-PLYP-D3(BJ)": 16.36, "CCSD(T)": 15.68}, "agreement": "They agree on its sign, and span 1.57 eV (11% of ωB97M-V's).", "of_which_eV": {"zero-point": -0.11, "spin–orbit": 0.0}, "dissociation_energy_of_CrO2F2⁺_into_these_in_ωB97M-V_eV": 2.34}, {"dissociative ionisation": "e⁻ + CrO2F2 → CrOF2 + O⁺ + 2 e⁻", "eV": {"ωB97M-V": 17.22, "PBE0-D3(BJ)": 17.42, "r²SCAN-D4": 18.47, "B2GP-PLYP-D3(BJ)": 19.69, "CCSD(T)": 17.98}, "agreement": "They agree on its sign, and span 2.47 eV (14% of ωB97M-V's).", "of_which_eV": {"zero-point": -0.14, "spin–orbit": 0.0}, "dissociation_energy_of_CrO2F2⁺_into_these_in_ωB97M-V_eV": 4.78}, {"dissociative attachment": "e⁻ + CrO2F2 → CrOF2⁻ + O", "eV": {"ωB97M-V": 0.98, "PBE0-D3(BJ)": 1.24, "r²SCAN-D4": 2.75, "B2GP-PLYP-D3(BJ)": 3.46, "CCSD(T)": 2.27}, "agreement": "They agree on its sign, and span 2.48 eV (253% of ωB97M-V's).", "of_which_eV": {"zero-point": -0.18, "spin–orbit": 0.0}, "dissociation_energy_of_CrO2F2⁻_into_these_in_ωB97M-V_eV": 4.83}, {"dissociative attachment": "e⁻ + CrO2F2 → CrOF2 + O⁻", "eV": {"ωB97M-V": 1.96, "PBE0-D3(BJ)": 2.22, "r²SCAN-D4": 3.29, "B2GP-PLYP-D3(BJ)": 4.67, "CCSD(T)": 3.08}, "agreement": "They agree on its sign, and span 2.71 eV (138% of ωB97M-V's).", "of_which_eV": {"zero-point": -0.14, "spin–orbit": 0.0}, "dissociation_energy_of_CrO2F2⁻_into_these_in_ωB97M-V_eV": 5.81}, {"ion pair": "e⁻ + CrO2F2 → CrOF2⁺ + O⁻ + e⁻", "eV": {"ωB97M-V": 13.32, "PBE0-D3(BJ)": 13.51, "r²SCAN-D4": 14.03, "B2GP-PLYP-D3(BJ)": 14.98, "CCSD(T)": 14.29}, "agreement": "They agree on its sign, and span 1.66 eV (12% of ωB97M-V's).", "of_which_eV": {"zero-point": -0.11, "spin–orbit": 0.0}}]}, {"parts": [{"species": "CrO2F", "name": "fluorodioxochromium", "spins": {"CrO2F": "doublet", "CrO2F⁺": "singlet", "CrO2F⁻": "triplet"}, "in_ωB97M-V_eV": {"adiabatic ionisation energy": 11.2, "adiabatic electron affinity": 3.29}}, {"species": "F", "name": "fluorine atom", "spins": {"F": "doublet", "F⁺": "triplet", "F⁻": "singlet"}, "in_ωB97M-V_eV": {"adiabatic ionisation energy": 17.43, "adiabatic electron affinity": 3.34}}], "thresholds": [{"bond dissociation energy at 0 K": "CrO2F2 → CrO2F + F", "eV": {"ωB97M-V": 4.06, "PBE0-D3(BJ)": 4.14, "r²SCAN-D4": 4.77, "B2GP-PLYP-D3(BJ)": 7.36, "CCSD(T)": 4.75}, "agreement": "They agree on its sign, and span 3.30 eV (81% of ωB97M-V's).", "of_which_eV": {"zero-point": -0.12, "spin–orbit": 0.0}}, {"dissociative ionisation": "e⁻ + CrO2F2 → CrO2F⁺ + F + 2 e⁻", "eV": {"ωB97M-V": 15.26, "PBE0-D3(BJ)": 15.28, "r²SCAN-D4": 15.51, "B2GP-PLYP-D3(BJ)": 14.99, "CCSD(T)": 15.27}, "agreement": "They agree on its sign, and span 0.52 eV (3% of ωB97M-V's).", "of_which_eV": {"zero-point": -0.08, "spin–orbit": 0.0}, "dissociation_energy_of_CrO2F2⁺_into_these_in_ωB97M-V_eV": 2.82}, {"dissociative ionisation": "e⁻ + CrO2F2 → CrO2F + F⁺ + 2 e⁻", "eV": {"ωB97M-V": 21.49, "PBE0-D3(BJ)": 21.57, "r²SCAN-D4": 22.3, "B2GP-PLYP-D3(BJ)": 24.73, "CCSD(T)": 22.08}, "agreement": "They agree on its sign, and span 3.24 eV (15% of ωB97M-V's).", "of_which_eV": {"zero-point": -0.12, "spin–orbit": 0.0}, "dissociation_energy_of_CrO2F2⁺_into_these_in_ωB97M-V_eV": 9.05}, {"dissociative attachment": "e⁻ + CrO2F2 → CrO2F⁻ + F", "eV": {"ωB97M-V": 0.77, "PBE0-D3(BJ)": 0.92, "r²SCAN-D4": 1.95, "B2GP-PLYP-D3(BJ)": 2.7, "CCSD(T)": 1.62}, "agreement": "They agree on its sign, and span 1.93 eV (251% of ωB97M-V's).", "of_which_eV": {"zero-point": -0.14, "spin–orbit": 0.0}, "dissociation_energy_of_CrO2F2⁻_into_these_in_ωB97M-V_eV": 4.62}, {"dissociative attachment": "e⁻ + CrO2F2 → CrO2F + F⁻", "eV": {"ωB97M-V": 0.73, "PBE0-D3(BJ)": 0.92, "r²SCAN-D4": 1.49, "B2GP-PLYP-D3(BJ)": 4.0, "CCSD(T)": 1.41}, "agreement": "They agree on its sign, and span 3.27 eV (448% of ωB97M-V's).", "of_which_eV": {"zero-point": -0.12, "spin–orbit": 0.0}, "dissociation_energy_of_CrO2F2⁻_into_these_in_ωB97M-V_eV": 4.58}, {"ion pair": "e⁻ + CrO2F2 → CrO2F⁺ + F⁻ + e⁻", "eV": {"ωB97M-V": 11.93, "PBE0-D3(BJ)": 12.06, "r²SCAN-D4": 12.22, "B2GP-PLYP-D3(BJ)": 11.63, "CCSD(T)": 11.92}, "agreement": "They agree on its sign, and span 0.59 eV (5% of ωB97M-V's).", "of_which_eV": {"zero-point": -0.08, "spin–orbit": 0.0}}]}], "notes": ["In ωB97M-V the lowest dissociative ionisation here is e⁻ + CrO2F2 → CrOF2⁺ + O + 2 e⁻, at 14.79 eV. Another is lower in r²SCAN-D4, B2GP-PLYP-D3(BJ) and CCSD(T).", "In ωB97M-V the lowest dissociative attachment here is e⁻ + CrO2F2 → CrO2F + F⁻, at 0.73 eV. Another is lower in B2GP-PLYP-D3(BJ)."]}, "structures": [{"species": "CrO2F2", "spin": "singlet", "in_ωB97X-D3(BJ)": {"parts": [{"part": "Cr", "count": 1, "Hirshfeld_charge_e": 0.89}, {"part": "O", "count": 2, "distances_Å": {"Cr–O": 1.53}, "Hirshfeld_charge_e": -0.23}, {"part": "F", "count": 2, "distances_Å": {"Cr–F": 1.706}, "Hirshfeld_charge_e": -0.22}], "angles_degrees": {"F–Cr–F": [110], "F–Cr–O": [110], "O–Cr–O": [108]}, "zero_point_energy_eV": 0.343, "harmonic_wavenumbers_cm⁻¹": "233 292 310 333 440 766 808 1171 1179", "atoms_Å": "Cr 0.000 0.000 0.000; O -0.221 -1.081 -1.059; O -1.360 0.599 0.360; F 0.710 -0.690 1.389; F 1.021 1.218 -0.621"}}, {"species": "CrO2F2⁺", "spin": "doublet", "⟨S²⟩_in_ωB97M-V": 0.99, "starts_relaxed": {"by the learned potential": 22, "by DFT": 9}, "in_ωB97X-D3(BJ)": {"parts": [{"part": "Cr", "count": 1, "Hirshfeld_charge_e": 1.07, "Hirshfeld_spin": -0.55}, {"part": "O", "count": 2, "distances_Å": {"Cr–O": 1.583}, "Hirshfeld_charge_e": 0.04, "Hirshfeld_spin": 0.8}, {"part": "F", "count": 2, "distances_Å": {"Cr–F": 1.648}, "Hirshfeld_charge_e": -0.08, "Hirshfeld_spin": -0.03}], "angles_degrees": {"F–Cr–F": [115], "F–Cr–O": [111], "O–Cr–O": [97]}, "zero_point_energy_eV": 0.284, "harmonic_wavenumbers_cm⁻¹": "240 256 276 314 329 426 827 932 986", "atoms_Å": "Cr 0.000 0.000 0.000; O 0.792 -1.344 -0.270; O -0.570 0.199 -1.466; F 1.035 1.219 0.396; F -1.224 -0.251 1.075"}}, {"species": "CrO2F2⁻", "spin": "doublet", "⟨S²⟩_in_ωB97M-V": 0.77, "starts_relaxed": {"by the learned potential": 22, "by DFT": 9}, "in_ωB97X-D3(BJ)": {"parts": [{"part": "Cr", "count": 1, "Hirshfeld_charge_e": 0.64, "Hirshfeld_spin": 0.99}, {"part": "O", "count": 2, "distances_Å": {"Cr–O": 1.578}, "Hirshfeld_charge_e": -0.45, "Hirshfeld_spin": -0.04}, {"part": "F", "count": 2, "distances_Å": {"Cr–F": 1.8}, "Hirshfeld_charge_e": -0.37, "Hirshfeld_spin": 0.05}], "angles_degrees": {"F–Cr–F": [98], "F–Cr–O": [110], "O–Cr–O": [117]}, "zero_point_energy_eV": 0.296, "harmonic_wavenumbers_cm⁻¹": "205 228 275 282 376 641 652 1054 1057", "atoms_Å": "Cr 0.000 0.000 0.000; O -0.039 -1.144 -1.086; O -1.379 0.640 0.425; F 0.890 -0.570 1.458; F 1.145 1.292 -0.512"}}], "notes_on_the_results": {"doubts": ["ωB97M-V is 1.29 eV from CCSD(T) for e⁻ + CrO2F2 → CrOF2⁻ + O (and over 0.35 eV for the adiabatic ionisation energy, the vertical ionisation energy, the adiabatic electron affinity, the vertical electron affinity, the anion's vertical detachment energy and 9 more thresholds), so the main value is unsure.", "CCSD(T) is unsure, since its triples move it by 2.33 eV for e⁻ + CrO2F2 → CrOF2⁻ + O (and over 0.6 eV for the adiabatic electron affinity, the vertical electron affinity, the anion's vertical detachment energy and 9 more thresholds).", "The double hybrid lies 2.58 eV outside the other functionals' range for CrO2F2 → CrO2F + F (and over 0.6 eV for the vertical electron affinity, the adiabatic electron affinity, the anion's vertical detachment energy, the vertical ionisation energy, the adiabatic ionisation energy and 9 more thresholds). Either side may be wrong, as where one determinant describes a species badly.", "In ωB97M-V, CrO2F2⁺ is a mixture of spins (⟨S²⟩ is 0.99, against 0.75 for a pure doublet), and no energy is corrected for that.", "In the reference determinant of B2GP-PLYP-D3(BJ), CrO2F2⁻ is a mixture of spins (⟨S²⟩ is 1.15, against 0.75 for a pure doublet), which makes B2GP-PLYP-D3(BJ) less sure.", "In the reference determinant of B2GP-PLYP-D3(BJ), CrOF2 is a mixture of spins (⟨S²⟩ is 2.41, against 2.00 for a pure triplet), which makes B2GP-PLYP-D3(BJ) less sure.", "In the reference determinant of CCSD(T), CrOF2⁺ is a mixture of spins (⟨S²⟩ is 1.07, against 0.75 for a pure doublet), which makes CCSD(T) less sure.", "In the reference determinant of CCSD(T), CrO2F is a mixture of spins (⟨S²⟩ is 1.22, against 0.75 for a pure doublet), which makes CCSD(T) and B2GP-PLYP-D3(BJ) less sure.", "In ωB97M-V, CrO2F2⁺ at the neutral's structure is a mixture of spins (⟨S²⟩ is 0.91, against 0.75 for a pure doublet), and no energy is corrected for that."]}, "run_times": ["ωB97X-D3(BJ) relaxations of a neutral species, with its vibrations, and its single points in four functionals and with spin–orbit coupling, and its ions at that structure, its Hartree–Fock orbitals and its dipole in small fields, in PySCF, 5 runs (1 to 5 atoms): 14 to 433 s each on 4 vCPUs (AMD EPYC, Intel Xeon).", "CCSD(T) in a quadruple-zeta basis, in PySCF, 18 runs (4 to 5 atoms): 50 to 1,025 s each on 16 vCPUs (AMD EPYC, Intel Xeon).", "search over the ions' shapes, conformers and spins, with the learned potential OrbMol-v2, 3 runs (4 to 5 atoms): 16 to 22 s each on 4 vCPUs (AMD EPYC, Intel Xeon).", "ωB97X-D3(BJ) relaxations of a cation, with its vibrations, and its single points in four functionals and with spin–orbit coupling, in PySCF, 5 runs (1 to 5 atoms): 7 to 711 s each on 4 vCPUs (AMD EPYC, Intel Xeon).", "ωB97X-D3(BJ) relaxations of an anion, with its vibrations, and its single points in four functionals and with spin–orbit coupling, in PySCF, 5 runs (1 to 5 atoms): 10 to 727 s each on 4 vCPUs (AMD EPYC).", "search over shapes, conformers and spins, with the learned potential OrbMol-v2 (4 atoms): 15 s on 4 vCPUs (AMD EPYC).", "CCSD(T) in a quadruple-zeta basis, in PySCF, 6 runs (1 atoms): 5 to 10 s each on 4 vCPUs (AMD EPYC)."]}